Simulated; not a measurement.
{"formula": "Ba4TiNb3O12", "space_group": "Im-3m", "property": "Bader charges", "method": {"name": "r²SCAN+U (U = 1.4 eV on Ti), with Bader's analysis of the density", "program": "our DFT code", "known_error": "In our tests on over 100 crystals, our DFT code's and VASP's mean charges of an element differed by 0.01 e in the median, and by about 0.3 e at most, in perchlorates, where our DFT code's match a calculation with all the electrons."}, "notes": ["A Bader charge is not an oxidation state: in a salt it's usually smaller, and in an alloy it also counts how the atoms share the space.", "Our own script averages the atoms' charges, and gives any maximum of the density on a bond between two like atoms of a non-metal or metalloid to those atoms.", "Electrons between the atoms, as in an electride, count as an atom's unless the density has a maximum there."], "caution": "The crystal's structure or ground state is in some doubt; see the notes after the results.", "values": {"mean_charges_e": {"Ba": 1.57, "Ti": 2.21, "Nb": 2.53, "O": -1.34}, "mean_basin_volumes_Å3": {"Ba": 21.0, "Ti": 7.5, "Nb": 9.7, "O": 12.5}}, "structure": {"cell": {"a": 8.153}, "sites": [["Ba", "8c", 0.25, 0.25, 0.25], ["Ti", "2a", 0, 0, 0], ["Nb", "6b", 0, 0.5, 0.5], ["O", "12d", 0.25, 0, 0.5], ["O", "12e", 0.2494, 0, 0]], "relaxed_in": "r²SCAN+U (U = 1.4 eV on Ti)", "starting_structure": "a calculated one from the Alexandria database"}, "ground_state": {"method": "r²SCAN+U", "program": "our DFT code", "energy_above_hull_meV_per_atom": 2, "magnetic_order": "none"}, "notes_on_the_results": {"notes": ["The remaining notes are on the crystal's structure and ground state.", "The ground state's Fermi level lies about 0.9 eV above a gap of about 2.7 eV, with 3 electrons between them for every 20 atoms.", "The crystal comes out as a metal with its U, which suits insulators: a U favours moments, and an order of charges or orbitals that would open a gap can be missed."]}, "run_times": {"this_property": ["Our DFT code, r²SCAN+U single point with Bader charges (20 atoms, 7×7×7 k-mesh): 29 s on 4 vCPUs (AMD EPYC)."]}}